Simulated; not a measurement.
{"film": "amorphous In–Ga–Zn oxide (In:Ga:Zn = 2:1:3)", "defect": "one added H", "method": "Plane-wave PAW DFT in VASP 6.6.1, with the potentials In_d, Ga_d_GW, Zn, O and H, at 450 eV, in a periodic amorphous cell of about 72 metal atoms, made self-consistent at the one k-point (¼, ¼, ¼). Each run begins with a rough one in PBEsol, which in a charged cell gives a BRMIX warning, as it starts from neutral atoms. Every run is a single point at a structure that r²SCAN relaxed in our DFT code, in a cell that a learned potential had quenched. A defect's structure is a minimum from a search about one site. It needn't be the lowest there, nor its charge the stable one. The cell has one defect for about 100 O, and a uniform background cancels any charge. Its O are matched to the perfect film's by the least movement, which also names any vacant site, and a distance from the defect is from the nearest of that site and its H. r²SCAN and LAK are meta-GGAs, and HSE06 is a screened hybrid. A quadrupole coupling, as NMR sees it, is C_Q = eQV_zz/h, where V_zz is the largest principal value in size of the electric field gradient at the nucleus, with the atoms at rest and no spin. η is that tensor's asymmetry, from 0 to 1, and near 1 the sign of C_Q means little. Q is 2.85783 for ²H, −25.58 for ¹⁷O, 772 for ¹¹⁵In, 107 for ⁷¹Ga and 122 for ⁶⁷Zn, in mb (Pyykkö, Mol. Phys. 116, 1328, 2018), the last good to 8%. The cores are frozen, so their polarisation is left out. The atoms described are any H, any hydroxyl's O, the nearest metal to any H on metal and, where electrons are trapped, the nearby metal or pair of metals whose spheres gain most s electrons in r²SCAN. Beside an H, those must also match the metals that hold the electrons in our DFT code. If that leaves no O or no metal, the most changed one is added, which is that within 4 Å whose 1s level the defect moves most, up or down. In, Ga and Zn count as bonded to O within 2.65, 2.35 and 2.5 Å, and to H within 2.45, 2.2 and 2.25, and H to O within 1.3.", "film's_making": "The film is modelled by 7 cubic, periodic and stoichiometric cells of 162 atoms, with no surface and no hydrogen of their own. A learned potential cooled each from a melt, at 10 K/ps from 1,900 to 700 K, at no pressure. 3 more of this film's cells were dropped for beginning to crystallise. r²SCAN relaxed the cells to zero pressure, though a cube keeps a shear stress of about 1 GPa, and aged them: it put a vacancy (neutral, and +2) or a proton at each O, or a hydride beside each metal atom, relaxed, undid that and relaxed again, and kept any form that was over 0.04 eV lower with no O–O or metal–metal bond. A wider search can still find lower ones. A sputtered or ALD film isn't made so, and its structure may differ.", "known_errors": "Against PySCF's r²SCAN with all electrons in 11 small molecules, the gradients at In, Ga and Zn were on average 10 to 12% too small with the usual potentials, and 2 to 4% with semicore ones, which free the next s and p shells. With either they were about 4% too small at O, and 3% too large at H. In four cells of amorphous InGaZnO₄, semicore potentials raised In's by 10%, Ga's by 9% and Zn's by 4%. No value here is corrected for that. In five defects' cells with the usual potentials, a cutoff of 600 eV or four k-points moved an element's in r²SCAN by under 1% on average. No larger cell was tried, and no second code has repeated a film.", "lab_check": "Against seven measured couplings of Zn, Ga and O in crystalline oxides and hydroxides, r²SCAN's median miss was 20%, which misses our bar of 15%, LAK's 20% and HSE06's 18%. r²SCAN's were 20 to 26% too small at three Ga, 43% at the one Zn, and up to 17% too large at three O. With semicore potentials, which we tried afterwards, its median miss was 18%. We found none at In or H, or in a film.", "series": "Quadrupole couplings: added H atoms in amorphous In–Ga–Zn oxide (In:Ga:Zn = 2:1:3)", "cell": {"name": "cell 2, site 127", "atoms_with_no_defect": "In24 Ga12 Zn36 O90", "side_Å": 12.63, "film's_density_g/cm³": 6.06}, "charge": "−1", "hydrogen_is": "a hydroxyl", "atoms_within_4_Å_of_the_defect_or_described_below,_by_their_numbers_in_this_cell,_xyz_in_Å": "H 162: 0.00 0.00 0.00; O 104: 0.01 0.84 -0.50; O 130: -0.58 -1.23 1.88; Zn 40: 1.59 1.76 0.33; O 101: 1.49 -1.99 -0.19; Zn 56: -1.47 2.06 0.39; O 135: -0.83 -1.51 -2.05; O 141: 1.97 0.41 1.77; In 6: 0.25 0.10 -2.70; In 0: -0.38 -2.71 -0.07; Zn 44: 0.27 0.38 2.77; O 124: -2.69 0.60 1.13; Zn 71: -2.52 -1.31 1.50; In 19: 2.58 -1.65 1.58; O 127: -2.47 -2.40 -0.17; Ga 27: -2.67 -1.69 -1.88; O 109: 2.35 -0.27 -2.84; O 122: -0.89 1.89 3.08; O 125: 3.00 2.01 -0.92; O 147: -2.52 2.41 -1.42; O 142: -0.07 2.06 -3.23; In 18: -0.18 4.50 0.17", "about_this_form": ["In r²SCAN this form's highest filled level lies over the conduction edge or within 0.3 eV of it, so in a larger cell the band may take its electrons.", "Its H is bonded as at charge +1, and metals nearby trap the two further electrons. Except in Ga-rich films with no In, such forms nearly always lie over their site's form at +1 in HSE06, even with the Fermi level at the conduction edge.", "The film doesn't go back once this defect is undone, so its changes include a lasting rearrangement."], "nuclei": [{"nucleus": "²H of atom 162", "is": "a hydroxyl's H", "neighbours_(and_how_many_O_each_metal_has)": "nearest O at 0.972 and 2.32 Å; its O has Zn at 2.01 Å (4 O), Zn at 2.12 Å (4 O), In at 2.34 Å (5 O)", "C_Q_MHz": {"r²SCAN": 0.283, "LAK": 0.283, "HSE06": 0.285}, "η": {"r²SCAN": 0.04, "LAK": 0.04, "HSE06": 0.04}}, {"nucleus": "¹⁷O of atom 104", "is": "a hydroxyl's O", "neighbours_(and_how_many_O_each_metal_has)": "Zn at 2.01 Å (4 O), Zn at 2.12 Å (4 O), In at 2.34 Å (5 O); H at 0.972 Å", "from_the_defect_Å": 0.97, "in_the_perfect_film": "Zn at 1.84 Å (4 O), Zn at 1.88 Å (4 O), In at 2.09 Å (5 O)", "moved_from_there_Å": 2.08, "in_the_perfect_film_in_r²SCAN": {"C_Q_MHz": 5.56, "η": 0.47}, "C_Q_MHz": {"r²SCAN": -5.55, "LAK": -5.9, "HSE06": -5.58}, "η": {"r²SCAN": 0.41, "LAK": 0.34, "HSE06": 0.44}}, {"nucleus": "¹¹⁵In of atom 18", "is": "a metal with a share of the trapped electrons", "neighbours": "O at 2.15, 2.31, 2.35 and 2.40 Å; nearest metal Zn at 2.76 Å", "from_the_defect_Å": 4.5, "in_the_perfect_film": "O at 2.09, 2.10, 2.17, 2.18 and 2.18 Å; nearest metal Zn at 3.14 Å", "moved_from_there_Å": 0.32, "s_electrons_gained_in_r²SCAN": 0.21, "in_the_perfect_film_in_r²SCAN": {"C_Q_MHz": 212, "η": 0.53}, "C_Q_MHz": {"r²SCAN": -340, "LAK": -354, "HSE06": -364}, "η": {"r²SCAN": 0.25, "LAK": 0.24, "HSE06": 0.25}}], "other_atoms_within_4_Å": {"columns": "the atom (and its neighbours), its distance from the defect in Å, C_Q in MHz in the perfect film in r²SCAN, the same here in r²SCAN, LAK and HSE06, and η here in r²SCAN", "rows": ["O 130 (In2Zn2) 2.32 2.69 2.66 2.59 2.75 0.70", "Zn 40 (4 O) 2.40 -32.2 21.3 21.4 21.4 0.70", "O 101 (In3, was In4) 2.49 -1.65 4.50 4.06 4.83 0.44", "Zn 56 (4 O) 2.56 -31.9 13.6 14.3 14.4 0.45", "O 135 (In2Ga) 2.68 4.96 4.50 4.17 4.72 0.87", "O 141 (InZn3) 2.68 3.03 3.17 2.98 3.31 0.73", "In 6 (5 O, was 4 O) 2.72 236 -269 -267 -286 0.88", "In 0 (6 O) 2.73 -308 -301 -300 -318 0.42", "Zn 44 (4 O) 2.81 -25.5 -17.2 -17.5 -17.8 0.96", "O 124 (InZn3) 2.98 3.22 2.77 2.66 2.82 0.82", "Zn 71 (4 O) 3.21 11.4 6.4 6.5 6.5 0.70", "In 19 (6 O) 3.44 211 135 135 144 0.14", "O 127 (InGaZn2) 3.45 3.34 3.51 3.40 3.59 0.65", "Ga 27 (4 O) 3.68 15.5 20.5 20.6 21.2 0.26", "O 109 (In2Zn2) 3.69 3.42 3.34 3.17 3.50 0.31", "O 122 (In2Zn, was In3Zn) 3.72 2.96 3.97 3.74 4.21 0.74", "O 125 (InZn2) 3.72 4.02 4.23 3.82 4.47 0.33", "O 147 (InGaZn2) 3.76 -2.57 -2.48 -2.39 -2.63 0.83", "O 142 (InGaZn) 3.83 4.39 4.47 4.11 4.70 0.86"]}, "run_times": ["r²SCAN ground state, with core levels and field gradients, in VASP, 2 runs (162 to 163 atoms): 698 to 1,687 s each on 16 vCPUs (AMD EPYC, Intel Xeon).", "LAK ground state, with core levels and field gradients, in VASP (163 atoms): 921 s on 16 vCPUs (AMD EPYC).", "HSE06 ground state, with core levels and field gradients, in VASP (163 atoms): 2,932 s on 16 vCPUs (AMD EPYC)."]}